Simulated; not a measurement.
{"formula": "CsRe(PO4)2", "space_group": "P-3", "property": "altermagnetism and spin splitting", "method": {"name": "r²SCAN", "program": "dft", "known_error": "Its classing of a given order agreed with a second analysis for all 137 antiferromagnets in our tests, so it is as sure as the calculated order and structure."}, "notes": ["These values belong to the calculated collinear order, which may well not be the real one, and another order would have others.", "The values leave out spin–orbit coupling.", "The remaining notes are on the crystal's structure and ground state.", "The magnetic orders were compared without spin–orbit coupling, which is strong on Re, and can change which is lowest.", "r²SCAN can choose the wrong magnetic order, or give one to a crystal that really has none."], "caution": "The crystal's structure or ground state is in some doubt; see the notes after the results.", "structure": {"cell": {"a": 4.88, "c": 9.211}, "sites": [["Cs", "1a", 0, 0, 0], ["Re", "1b", 0, 0, 0.5], ["P", "2d", "1/3", "2/3", 0.3122], ["O", "2d", "1/3", "2/3", 0.1514], ["O", "6g", 0.0632, 0.3492, 0.3754]], "relaxed_in": "r²SCAN", "starting_structure": "a calculated one, made by putting other elements into a structure from the Materials Project or the Crystallography Open Database and relaxing it with the learned potential PET-OMat"}, "values": {"is_altermagnet": false, "largest_spin_moment_within_a_sphere_μB": 0.93}, "ground_state": {"method": "r²SCAN", "program": "dft", "energy_above_hull_meV_per_atom": 20, "magnetic_order": "antiferromagnetic", "kind_of_order_is_decided_in_this_method": false}, "notes_on_the_results": {"notes": ["In the calculated order, spins are opposed in 2/3 of the Re–Re pairs at 4.88 Å. The real crystal's pattern can be another.", "It isn't an altermagnet, since a translation takes one spin's atoms to the other's, which makes the two spins' bands the same at every k-point. None of the orders that were searched is one.", "The remaining notes are on the crystal's structure and ground state.", "The magnetic order is undecided, since the lowest states are too close to rank with confidence.", "The gap depends on the order: in r²SCAN and on the same k-points, another state, with a net moment of 2.0 μB per formula unit, has no gap.", "Without a U, the gap in r²SCAN of a compound with moments on an open d shell can be several times too narrow."]}}